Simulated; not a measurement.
{"formula": "LaPSe4", "space_group": "P2_1/m", "property": "band gap", "method": {"name": "HSE06, without phonons or spin–orbit coupling, but for the values that name the coupling", "program": "dft", "known_error": "In our tests on 150 semiconductors to which it gave 1 to 4 eV, HSE06 missed the measured gap by 0.3 eV on average, and was up to about 1 eV too narrow in ionic ones."}, "notes": ["HSE06's band edges were sought on its k-mesh, at points where the ground state's bands lie at or near their edges, and where its own levels pointed to a narrower gap. So a place that symmetry doesn't fix is usually taken from those bands, and is only rough.", "Coordinates of k are in the reciprocal axes of the conventional cell."], "caution": "The crystal's structure or ground state is in some doubt; see the notes after the results.", "structure": {"cell": {"a": 6.877, "b": 6.819, "c": 7.355, "beta": 93.87}, "sites": [["La", "2e", 0.2149, 0.25, 0.435], ["P", "2e", 0.705, 0.25, 0.2842], ["Se", "2e", 0.4435, 0.25, 0.1047], ["Se", "2e", 0.6469, 0.25, 0.5808], ["Se", "4f", 0.1039, 0.0037, 0.7639]], "relaxed_in": "r²SCAN+rVV10", "starting_structure": "a calculated one from the Open Quantum Materials Database"}, "values": {"band_gap_eV": 2.11, "gap_type": "indirect", "valence_top_at": "Γ", "conduction_bottom_at": "zone-boundary point k = (0.5, 0, −0.5)", "least_direct_gap_eV": 2.15, "least_direct_gap_at": "near k = (0.07, 0, −0.4)", "band_gap_with_spin_orbit_eV": 2.09}, "ground_state": {"method": "r²SCAN+rVV10", "program": "dft", "energy_above_hull_meV_per_atom": 37, "band_gap_eV": 1.6, "magnetic_order": "none"}, "notes_on_the_results": {"notes": ["The gap with spin–orbit coupling is HSE06's, less the 0.02 eV that the coupling takes from the gap in r²SCAN on this structure.", "The remaining notes are on the crystal's structure and ground state.", "The crystal's relaxation began in space group P-1 with 12 atoms in the primitive cell, and ended within 0.03 Å of the higher symmetry of space group P2_1/m.", "The crystal lies 37 meV per atom above another structure of this formula, one built by analogy with a form of LaPS₄, in space group I4_1/acd."]}, "run_times": {"this_property": ["HSE06 single point with band energies (12 atoms, 36 k-points, bands at 8 k-points): 26 s on 16 vCPUs (AMD EPYC).", "r²SCAN single point, 2 runs (12 atoms): 9 s (36 k-points) and 30 s (120 k-points) on 4 vCPUs.", "r²SCAN single point with band energies, 2 runs (12 atoms, 36 k-points): 8 s (bands at 82 k-points) and 10 s (bands at 105 k-points) on 16 vCPUs (AMD EPYC).", "r²SCAN+SOC single point with band energies (12 atoms, 36 k-points, with a search for the band edges over many further k-points): 24 s on 16 vCPUs (AMD EPYC).", "Together these used 21 vCPU-minutes.", "Of these, the runs added for a study of the band edges with spin–orbit coupling (methods run: r²SCAN, r²SCAN+SOC) used 14 vCPU-minutes.", "A calculation may also rest on runs that weren't added for it."]}}